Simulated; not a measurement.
{"formula": "V12PtAl3", "space_group": "Pmmm", "property": "altermagnetism and spin splitting", "method": {"name": "r²SCAN", "program": "dft", "known_error": "Its classing of a given order agreed with a second analysis for all 137 antiferromagnets in our tests, so it is as sure as the calculated order and structure."}, "notes": ["In the calculated order, spins are opposed in all of the V2–V2 pairs at 2.35 Å and in all of the V1–V1 pairs at 2.38 Å. An element's sites are numbered as they come in the structure. The real crystal's pattern can be another.", "The values leave out spin–orbit coupling.", "The remaining notes are on the crystal's structure and ground state.", "r²SCAN can give a metal moments that are too large, or that the real one lacks, and can choose the wrong order."], "structure": {"cell": {"a": 4.787, "b": 4.764, "c": 9.615}, "sites": [["V", "2m", 0, 0.2493, 0], ["V", "2n", 0, 0.2471, 0.5], ["V", "2s", 0.5, 0, 0.1203], ["V", "2s", 0.5, 0, 0.3673], ["V", "4x", 0.2551, 0.5, 0.2499], ["Pt", "1f", 0.5, 0.5, 0], ["Al", "1h", 0.5, 0.5, 0.5], ["Al", "2q", 0, 0, 0.2506]], "relaxed_in": "r²SCAN", "starting_structure": "a calculated one from the Alexandria database"}, "values": {"is_altermagnet": false, "largest_spin_moment_within_a_sphere_μB": 0.75}, "ground_state": {"method": "r²SCAN", "program": "dft", "energy_above_hull_meV_per_atom": 65, "magnetic_order": "antiferromagnetic"}, "notes_on_the_results": {"notes": ["It isn't an altermagnet, since an inversion takes one spin's atoms to the other's, which makes the two spins' bands the same at every k-point. None of the orders that were searched is one."]}}